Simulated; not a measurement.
{"series": "recombinative desorption, as the site's atoms change (reaction: H* + H* → H₂(g); crystal: Si; face: (001)-2×1; cover of the other sites: H; site: two neighbouring top atoms that aren't dimerised)", "what_changes": "the site's atoms", "about": "These values are gathered from the members' own records, and the series may have further members that aren't given here. A pair of members is compared in the methods that have both. The methods disagree on it if two put it in opposite orders, each by more than any stated margin, and it's otherwise too close to tell if one is within that margin. Signs are counted likewise. A percentage is null where the mean size is within the margin. Agreement between methods doesn't show that they're right.", "quantities": [{"quantity": "the barrier from the lowest earlier minimum on the surface to the saddle, in eV", "methods_and_checks": ["Plane-wave PAW DFT on slabs in the DFT code, with no zero-point terms. A learned potential proposed the structures, r²SCAN+rVV10 converged them, and any other method is a single point on those. This sort of step missed our check against measurements. Against 6 measured barriers to the desorption of H₂ from Si, Ge and diamond, and of HCl and HBr from Ge, with zero-point terms added and the lowest of our mechanisms for each, r²SCAN+rVV10 was off by 0.33 eV on average (15% of their mean size), and too high in 4. On the same structures the error was 0.34 eV (15%) in HSE06-D3(BJ), 0.43 eV (19%) in rev-vdW-DF2, 0.49 eV (21%) in RPBE. Of 8 differences over 0.3 eV between those cases, r²SCAN+rVV10 had the right sign in 8, and was off by 0.63 eV (39%) on average. Most of the references rest on desorption peaks with an assumed prefactor, and are uncertain by about 15%. The largest misses, on diamond, are each for one mechanism. RPBE has no dispersion term, so can put a state that dispersion binds, as it does a large adsorbed molecule, far too high. The methods' agreement is therefore also counted without it. A value “on a cluster” is a hybrid's on the slab, corrected to the named method on a cluster that is cut from it, and so isn't independent of that hybrid's."], "members": [{"member": "with one atom from each of two neighbouring top atoms that aren't dimerised (GeH–H and GeH–H)", "r²SCAN+rVV10": 2.15, "HSE06-D3(BJ)": 2.17, "rev-vdW-DF2": 2.0, "RPBE": 1.96}, {"member": "with one atom from each of two neighbouring top atoms that aren't dimerised (SiH–H and GeH–H)", "r²SCAN+rVV10": 2.39, "CCSD(T) on a cluster": 2.65, "HSE06-D3(BJ)": 2.37, "rev-vdW-DF2": 2.23, "RPBE": 2.22, "ωB97M-V": 2.62}, {"member": "with one atom from each of two neighbouring top atoms that aren't dimerised (SiH–H and SiH–H)", "r²SCAN+rVV10": 2.71, "CCSD(T) on a cluster": 3.02, "HSE06-D3(BJ)": 2.65, "rev-vdW-DF2": 2.59, "RPBE": 2.55, "ωB97M-V": 2.99}], "agreement": {"margin": 0.03, "all methods but RPBE and CCSD(T) on a cluster": {"on_each_member's_sign": {"agree": 3, "disagree": 0}, "on_each_pair's_order": {"agree": 3, "disagree": 0}}, "all methods": {"on_each_member's_sign": {"agree": 3, "disagree": 0}, "on_each_pair's_order": {"agree": 3, "disagree": 0}}, "HSE06-D3(BJ) against r²SCAN+rVV10": {"on_each_member's_sign": {"agree": 3, "disagree": 0}, "on_each_pair's_order": {"agree": 3, "disagree": 0}, "mean_difference": -0.02, "mean_absolute_difference_as_percent_of_the_mean_size": 1.4, "mean_absolute_difference_in_changes_between_members_as_percent_of_their_mean_size": 14.3}, "rev-vdW-DF2 against r²SCAN+rVV10": {"on_each_member's_sign": {"agree": 3, "disagree": 0}, "on_each_pair's_order": {"agree": 3, "disagree": 0}, "mean_difference": -0.143, "mean_absolute_difference_as_percent_of_the_mean_size": 5.9, "mean_absolute_difference_in_changes_between_members_as_percent_of_their_mean_size": 7.1}, "ωB97M-V against r²SCAN+rVV10": {"on_each_member's_sign": {"agree": 2, "disagree": 0}, "on_each_pair's_order": {"agree": 1, "disagree": 0}, "mean_difference": 0.255, "mean_absolute_difference_as_percent_of_the_mean_size": 10.0, "mean_absolute_difference_in_changes_between_members_as_percent_of_their_mean_size": 15.6}, "RPBE against r²SCAN+rVV10": {"on_each_member's_sign": {"agree": 3, "disagree": 0}, "on_each_pair's_order": {"agree": 3, "disagree": 0}, "mean_difference": -0.173, "mean_absolute_difference_as_percent_of_the_mean_size": 7.2, "mean_absolute_difference_in_changes_between_members_as_percent_of_their_mean_size": 5.4}, "CCSD(T) on a cluster against r²SCAN+rVV10": {"on_each_member's_sign": {"agree": 2, "disagree": 0}, "on_each_pair's_order": {"agree": 1, "disagree": 0}, "mean_difference": 0.285, "mean_absolute_difference_as_percent_of_the_mean_size": 11.2, "mean_absolute_difference_in_changes_between_members_as_percent_of_their_mean_size": 15.6}}}, {"quantity": "the largest rise on the whole way from the reactants to the products, any desorption included, in eV", "methods_and_checks": ["Plane-wave PAW DFT on slabs in the DFT code, with no zero-point terms. A learned potential proposed the structures, r²SCAN+rVV10 converged them, and any other method is a single point on those. This sort of step missed our check against measurements. Against 6 measured barriers to the desorption of H₂ from Si, Ge and diamond, and of HCl and HBr from Ge, with zero-point terms added and the lowest of our mechanisms for each, r²SCAN+rVV10 was off by 0.33 eV on average (15% of their mean size), and too high in 4. On the same structures the error was 0.34 eV (15%) in HSE06-D3(BJ), 0.43 eV (19%) in rev-vdW-DF2, 0.49 eV (21%) in RPBE. Of 8 differences over 0.3 eV between those cases, r²SCAN+rVV10 had the right sign in 8, and was off by 0.63 eV (39%) on average. Most of the references rest on desorption peaks with an assumed prefactor, and are uncertain by about 15%. The largest misses, on diamond, are each for one mechanism. RPBE has no dispersion term, so can put a state that dispersion binds, as it does a large adsorbed molecule, far too high. The methods' agreement is therefore also counted without it. A value “on a cluster” is a hybrid's on the slab, corrected to the named method on a cluster that is cut from it, and so isn't independent of that hybrid's."], "members": [{"member": "with one atom from each of two neighbouring top atoms that aren't dimerised (GeH–H and GeH–H)", "r²SCAN+rVV10": 2.15, "HSE06-D3(BJ)": 2.17, "rev-vdW-DF2": 2.0, "RPBE": 1.96}, {"member": "with one atom from each of two neighbouring top atoms that aren't dimerised (SiH–H and GeH–H)", "r²SCAN+rVV10": 2.39, "CCSD(T) on a cluster": 2.65, "HSE06-D3(BJ)": 2.37, "rev-vdW-DF2": 2.23, "RPBE": 2.22, "ωB97M-V": 2.62}, {"member": "with one atom from each of two neighbouring top atoms that aren't dimerised (SiH–H and SiH–H)", "r²SCAN+rVV10": 2.71, "CCSD(T) on a cluster": 3.02, "HSE06-D3(BJ)": 2.65, "rev-vdW-DF2": 2.59, "RPBE": 2.55, "ωB97M-V": 2.99}], "agreement": {"margin": 0.03, "all methods but RPBE and CCSD(T) on a cluster": {"on_each_member's_sign": {"agree": 3, "disagree": 0}, "on_each_pair's_order": {"agree": 3, "disagree": 0}}, "all methods": {"on_each_member's_sign": {"agree": 3, "disagree": 0}, "on_each_pair's_order": {"agree": 3, "disagree": 0}}, "HSE06-D3(BJ) against r²SCAN+rVV10": {"on_each_member's_sign": {"agree": 3, "disagree": 0}, "on_each_pair's_order": {"agree": 3, "disagree": 0}, "mean_difference": -0.02, "mean_absolute_difference_as_percent_of_the_mean_size": 1.4, "mean_absolute_difference_in_changes_between_members_as_percent_of_their_mean_size": 14.3}, "rev-vdW-DF2 against r²SCAN+rVV10": {"on_each_member's_sign": {"agree": 3, "disagree": 0}, "on_each_pair's_order": {"agree": 3, "disagree": 0}, "mean_difference": -0.143, "mean_absolute_difference_as_percent_of_the_mean_size": 5.9, "mean_absolute_difference_in_changes_between_members_as_percent_of_their_mean_size": 7.1}, "ωB97M-V against r²SCAN+rVV10": {"on_each_member's_sign": {"agree": 2, "disagree": 0}, "on_each_pair's_order": {"agree": 1, "disagree": 0}, "mean_difference": 0.255, "mean_absolute_difference_as_percent_of_the_mean_size": 10.0, "mean_absolute_difference_in_changes_between_members_as_percent_of_their_mean_size": 15.6}, "RPBE against r²SCAN+rVV10": {"on_each_member's_sign": {"agree": 3, "disagree": 0}, "on_each_pair's_order": {"agree": 3, "disagree": 0}, "mean_difference": -0.173, "mean_absolute_difference_as_percent_of_the_mean_size": 7.2, "mean_absolute_difference_in_changes_between_members_as_percent_of_their_mean_size": 5.4}, "CCSD(T) on a cluster against r²SCAN+rVV10": {"on_each_member's_sign": {"agree": 2, "disagree": 0}, "on_each_pair's_order": {"agree": 1, "disagree": 0}, "mean_difference": 0.285, "mean_absolute_difference_as_percent_of_the_mean_size": 11.2, "mean_absolute_difference_in_changes_between_members_as_percent_of_their_mean_size": 15.6}}}, {"quantity": "the reaction energy, in eV", "methods_and_checks": ["Plane-wave PAW DFT on slabs in the DFT code, with no zero-point terms. A learned potential proposed the structures, r²SCAN+rVV10 converged them, and any other method is a single point on those. This sort of step missed our check against measurements. Against 6 measured barriers to the desorption of H₂ from Si, Ge and diamond, and of HCl and HBr from Ge, with zero-point terms added and the lowest of our mechanisms for each, r²SCAN+rVV10 was off by 0.33 eV on average (15% of their mean size), and too high in 4. On the same structures the error was 0.34 eV (15%) in HSE06-D3(BJ), 0.43 eV (19%) in rev-vdW-DF2, 0.49 eV (21%) in RPBE. Of 8 differences over 0.3 eV between those cases, r²SCAN+rVV10 had the right sign in 8, and was off by 0.63 eV (39%) on average. Most of the references rest on desorption peaks with an assumed prefactor, and are uncertain by about 15%. The largest misses, on diamond, are each for one mechanism. RPBE has no dispersion term, so can put a state that dispersion binds, as it does a large adsorbed molecule, far too high. The methods' agreement is therefore also counted without it. A value “on a cluster” is a hybrid's on the slab, corrected to the named method on a cluster that is cut from it, and so isn't independent of that hybrid's."], "members": [{"member": "with one atom from each of two neighbouring top atoms that aren't dimerised (GeH–H and GeH–H)", "r²SCAN+rVV10": -0.08, "CCSD(T) on a cluster": -0.07, "HSE06-D3(BJ)": -0.05, "rev-vdW-DF2": -0.15, "RPBE": -0.37, "ωB97M-V on a cluster": -0.02}, {"member": "with one atom from each of two neighbouring top atoms that aren't dimerised (SiH–H and GeH–H)", "r²SCAN+rVV10": 0.06, "CCSD(T) on a cluster": 0.12, "HSE06-D3(BJ)": 0.09, "rev-vdW-DF2": 0.01, "RPBE": -0.23, "ωB97M-V": 0.17}, {"member": "with one atom from each of two neighbouring top atoms that aren't dimerised (SiH–H and SiH–H)", "r²SCAN+rVV10": 0.2, "CCSD(T) on a cluster": 0.27, "HSE06-D3(BJ)": 0.22, "rev-vdW-DF2": 0.16, "RPBE": -0.09, "ωB97M-V": 0.33}], "agreement": {"margin": 0.03, "all methods but CCSD(T) on a cluster and RPBE and ωB97M-V on a cluster": {"on_each_member's_sign": {"agree": 2, "disagree": 0, "too_close_to_tell": 1}, "on_each_pair's_order": {"agree": 3, "disagree": 0}}, "all methods": {"on_each_member's_sign": {"agree": 0, "disagree": 2, "too_close_to_tell": 1}, "on_each_pair's_order": {"agree": 3, "disagree": 0}}, "HSE06-D3(BJ) against r²SCAN+rVV10": {"on_each_member's_sign": {"agree": 3, "disagree": 0}, "on_each_pair's_order": {"agree": 3, "disagree": 0}, "mean_difference": 0.0267, "mean_absolute_difference_as_percent_of_the_mean_size": 23.5, "mean_absolute_difference_in_changes_between_members_as_percent_of_their_mean_size": 3.6}, "rev-vdW-DF2 against r²SCAN+rVV10": {"on_each_member's_sign": {"agree": 2, "disagree": 0, "too_close_to_tell": 1}, "on_each_pair's_order": {"agree": 3, "disagree": 0}, "mean_difference": -0.0533, "mean_absolute_difference_as_percent_of_the_mean_size": 47.1, "mean_absolute_difference_in_changes_between_members_as_percent_of_their_mean_size": 10.7}, "ωB97M-V against r²SCAN+rVV10": {"on_each_member's_sign": {"agree": 2, "disagree": 0}, "on_each_pair's_order": {"agree": 1, "disagree": 0}, "mean_difference": 0.12, "mean_absolute_difference_as_percent_of_the_mean_size": 92.3, "mean_absolute_difference_in_changes_between_members_as_percent_of_their_mean_size": 14.3}, "CCSD(T) on a cluster against r²SCAN+rVV10": {"on_each_member's_sign": {"agree": 3, "disagree": 0}, "on_each_pair's_order": {"agree": 3, "disagree": 0}, "mean_difference": 0.0467, "mean_absolute_difference_as_percent_of_the_mean_size": 41.2, "mean_absolute_difference_in_changes_between_members_as_percent_of_their_mean_size": 21.4}, "RPBE against r²SCAN+rVV10": {"on_each_member's_sign": {"agree": 1, "disagree": 2}, "on_each_pair's_order": {"agree": 3, "disagree": 0}, "mean_difference": -0.29, "mean_absolute_difference_as_percent_of_the_mean_size": 255.9, "mean_absolute_difference_in_changes_between_members_as_percent_of_their_mean_size": 0.0}}}]}